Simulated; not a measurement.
{"formula": "SrV2SiO8", "space_group": "P-3", "property": "lattice thermal conductivity", "of": {"temperature_K": 300}, "method": {"name": "harmonic phonons by finite displacements in r²SCAN", "program": "Our DFT code for the forces and phonopy 4.13 for the interpolation, with our own scripts for the force constants and sums", "known_error": "In our tests of r²SCAN, 11 of 136 crystals with a measured structure had an imaginary mode, and in 7 crystals whose lowest mode was at 20i to 73i cm⁻¹, VASP's lay within 9 cm⁻¹ of it."}, "notes": ["The remaining notes are on the crystal's structure and ground state.", "In our tests on thirteen oxides of pentavalent V, the gap in r²SCAN was from 13% narrower than the measured one to 30% wider, and more often wider."], "caution": "Some of these results are doubtful; see the notes after them.", "structure": {"cell": {"a": 5.228, "c": 6.648}, "sites": [["Sr", "1a", 0, 0, 0], ["V", "2d", "1/3", "2/3", 0.2662], ["Si", "1b", 0, 0, 0.5], ["O", "2d", "1/3", "2/3", 0.019], ["O", "6g", 0.1029, 0.3061, 0.3401]], "relaxed_in": "r²SCAN", "starting_structure": "a calculated one from the Alexandria database"}, "values": {"conductivity_W_per_m_K": null}, "ground_state": {"method": "r²SCAN", "program": "our DFT code", "energy_above_hull_meV_per_atom": 50, "magnetic_order": "none"}, "notes_on_the_results": {"notes": ["No conductivity was calculated, since the Boltzmann equation needs every phonon to be real.", "There are imaginary modes at 2 of the 4 wavevectors that were calculated. The lowest calculated mode is 48i cm⁻¹ at A. It has 55% of its kinetic energy on Sr and 41% on O, and moves the atoms mostly perpendicular to c. Sr moves furthest. So the crystal would distort at 0 K, unless zero-point motion prevents it. Heat can make such a structure stable, which harmonic phonons can't show."]}, "run_times": {"this_property": ["Our DFT code, r²SCAN single point, 60 runs: from 8 s (12 atoms, 72 k-points) to 60 s (24 atoms, 36 k-points) on 4 vCPUs (AMD EPYC), summing to 26 min.", "Our DFT code, r²SCAN DFPT permittivity and Born charges with their ground state (12 atoms, 72 k-points, further k-points of its own for the field's response): 10 s on 16 vCPUs (AMD EPYC).", "phonopy, phonon spectrum and thermal properties from given force constants (12 atoms): 5 s on 4 vCPUs (AMD EPYC).", "phonopy, phonon density of states from given force constants (12 atoms): 3 s on 4 vCPUs (AMD EPYC).", "Together these used 1.8 vCPU-hours."]}}